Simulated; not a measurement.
{"formula": "Tl3Mn2GeCl9", "space_group": "P-3m1", "property": "magnetocrystalline anisotropy and orbital moments", "method": {"name": "r²SCAN with spin–orbit coupling, in the projected form, by second variation", "program": "dft", "known_error": "On insulators with first-row d³ or high-spin d⁵ ions in our tests, it missed the measured anisotropy by up to 0.35 meV per magnetic atom. On eight of those in the DFT code, second variation missed by up to 0.13 meV, which was half of that crystal's measured value, and gave the wrong sign for one with a tiny anisotropy. r²SCAN has no unique form for spins that can tilt. On 60 random magnets with small cells, in the DFT code but with older PAW data and coarser k-meshes, the spin–orbit part in its multicollinear form, which we trust less, differed from the projected form's by a median of 21%, and had the other sign for 6. In the projected form, second variation came within 10% of self-consistent runs for 56 of the 58 of those that had both."}, "notes": ["In the calculated order, spins are opposed in all of the Mn–Mn pairs at 4.99 Å and in none at 7.14 Å. The real crystal's pattern can be another.", "Spin–orbit coupling is added to the collinear state by second variation. In r²SCAN the spin moments within atomic spheres are Mn ±4.36 μB. This calculation leaves out the U, so its moments and gap differ from the ground state's. Without spin–orbit coupling, and on a rough k-mesh, the gap is about 2.9 eV.", "The anisotropy is for 0 K, and includes the dipolar energy. We haven't tested the orbital moments against measurements.", "The remaining notes are on the crystal's structure and ground state.", "In our tests on five chlorides and bromides, the gap in r²SCAN with a U was up to 1.5 eV too narrow.", "With spin–orbit coupling a gap in r²SCAN+U+rVV10 is usually too narrow, so it needn't be nearer the real one than the gap without.", "r²SCAN+U+rVV10 can choose the wrong magnetic order, or give one to a crystal that really has none."], "caution": "Some of these results are doubtful; see the notes after them.", "structure": {"cell": {"a": 7.139, "c": 8.756}, "sites": [["Tl", "1a", 0, 0, 0], ["Tl", "2d", "1/3", "2/3", 0.3343], ["Mn", "2d", "1/3", "2/3", 0.8394], ["Ge", "1b", 0, 0, 0.5], ["Cl", "3e", 0.5, 0, 0], ["Cl", "6i", 0.1702, 0.8298, 0.6724]], "relaxed_in": "r²SCAN+U+rVV10 (U = 1.7 eV on Mn)", "starting_structure": "a calculated one from the Alexandria database"}, "values": {"anisotropy_constant_MJ_per_m3": -0.0072, "anisotropy_energy_meV_per_magnetic_atom": -0.0086, "easy_plane_at_right_angles_to": "c", "direction_is_clear_of_the_known_error": false, "orbital_moments_μB": {"spins along c": {"Mn": 0.005}, "spins along a": {"Mn": 0.005}}}, "ground_state": {"method": "r²SCAN+U+rVV10", "program": "dft", "energy_above_hull_meV_per_atom": 40, "magnetic_order": "antiferromagnetic"}, "notes_on_the_results": {"notes": ["The spins come out lying in the plane at right angles to c. Along c they cost 0.0086 meV per magnetic atom more, so K = −0.0072 MJ/m³. K is less than semilocal functionals usually miss by in an insulator, so which direction is easier isn't settled.", "In meV per magnetic atom, the energy along a less that along c is made of +0.0017 from spin–orbit coupling in second variation and −0.0103 from the dipolar fields between the atoms (without a sample's shape). Half the change in each element's spin–orbit energy is Tl +0.0003, Mn +0.0008, Ge +0.0003, Cl +0.0003. That splits what two elements cause together equally between them, and would add up to the first part if second order were exact.", "Orbital moments are means over a site's atoms, projected on orthogonalised (Löwdin) atomic orbitals, in second variation, and positive where parallel to the atom's spin.", "The dipolar part is summed over the spin density of the run without spin–orbit coupling. It leaves out each atom's field on itself, taking an atom to be all the points that lie nearest to it. With touching spheres as the atoms, it would be −0.0102 meV per magnetic atom, in place of −0.0103.", "In its projected form, r²SCAN sees the spin density only along the direction that is being tested, so a tilt of the spins away from that direction has no exchange field.", "The finest k-mesh has 288 points, with a smearing of 0.05 eV. The directions are compared by their free energies at that smearing. The PAW data and the cutoff, of 528 eV, are the defaults of the DFT code."]}, "run_times": {"this_property": ["r²SCAN single point (15 atoms, 36 k-points, spin-polarised): 20 s on 4 vCPUs (Intel Xeon).", "NumPy and SciPy, dipolar sum over the spin density: 13 s on 4 vCPUs (Intel Xeon).", "r²SCAN single point with force-theorem magnetic anisotropy, continued from the converged state, 2 runs (15 atoms, 36 k-points, spin-polarised): 41 s and 1.9 min (288-point k-mesh for the non-self-consistent bands) on 4 vCPUs (Intel Xeon).", "Together these used 13 vCPU-minutes."]}}